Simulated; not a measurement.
{"formula": "La2Ni4PdP3", "space_group": "P-4m2", "property": "relaxed structure and formation energy", "method": {"name": "r²SCAN", "program": "dft", "known_error": "On compounds other than oxides and halides in our tests, it missed measured formation enthalpies by 0.06 eV per atom and volumes by 1.6% on average. Its competing phases and elements may have used any of our builds. Put on one zero, their energies agreed within 0.13 meV per atom in nine of ten, but about one magnetic run in fifty ended in another state."}, "notes": ["A learned potential took the relaxation's first steps, and DFT finished it. No distortion of lower symmetry was looked for, except any that an order of spins or orbitals brings, so the crystal may be unstable against one.", "The hull is built from a list of measured and predicted phases of these elements, in the same method. Most of those were relaxed by a learned potential and then loosely by DFT, which in a few left the potential's cell as it was.", "In our tests the cohesive energies of 22 transition metals missed by 0.4 eV per atom on average, and a compound carries its elements' errors in proportion.", "The states at the Fermi level are averaged over about 0.1 eV.", "A label such as Ni1 counts that element's sites, in the structure's order.", "Our list of phases has no other structure of this formula, so none was compared."], "structure": {"cell": {"a": 4.063, "c": 9.546}, "sites": [["La", "2g", 0, 0.5, 0.2479], ["Ni", "1a", 0, 0, 0], ["Ni", "1b", 0.5, 0.5, 0], ["Ni", "2g", 0, 0.5, 0.64], ["Pd", "1c", 0.5, 0.5, 0.5], ["P", "1d", 0, 0, 0.5], ["P", "2g", 0, 0.5, 0.877]], "relaxed_in": "r²SCAN", "before_relaxation": {"source": "a calculated one from the Alexandria database", "space_group": "P-4m2", "cell": {"a": 4.07, "c": 9.643}, "sites": [["La", "2g", 0, 0.5, 0.2476], ["Ni", "1a", 0, 0, 0], ["Ni", "1b", 0.5, 0.5, 0], ["Ni", "2g", 0, 0.5, 0.6427], ["Pd", "1c", 0.5, 0.5, 0.5], ["P", "1d", 0, 0, 0.5], ["P", "2g", 0, 0.5, 0.8768]]}}, "values": {"formation_energy_eV_per_atom": -0.912, "energy_above_hull_meV_per_atom": 101, "cohesive_energy_eV_per_atom": 4.98, "band_gap_eV": 0.0, "states_at_fermi_level_per_eV_per_atom": 0.65, "unenhanced_sommerfeld_coefficient_mJ_per_K2_per_mol_of_atoms": 1.52, "density_g_per_cm3": 7.5, "volume_Å3_per_atom": 15.76, "magnetic_order": "none", "dimensions_of_bonding": 3, "is_polar": false, "nearest_neighbours_Å": {"Ni–P": 2.26, "Ni–Pd": 2.43, "La–Ni": 3.07}, "neighbours": {"La": "8 Ni (4 at 3.07 and 4 at 3.12 Å), 6 P (4 at 3.11 and 2 at 3.15 Å) and 2 Pd at 3.15 Å [LaP₆ trigonal prism; 1 more P at 3.54 Å]", "Ni1 and Ni2": "4 P at 2.35 Å, 4 Ni at 2.87 Å and 4 La at 3.12 Å [NiP₄ tetrahedron, angles 104 to 120°]", "Ni3": "3 P (1 at 2.26 and 2 at 2.43 Å), 2 Pd at 2.43 Å and 4 La at 3.07 Å", "Pd": "4 Ni at 2.43 Å, 4 P at 2.87 Å and 4 La at 3.15 Å", "P1": "4 Ni at 2.43 Å, 4 Pd at 2.87 Å and 4 La at 3.15 Å [distorted PNi₄Pd₄La₄ cuboctahedron]", "P2": "5 Ni (1 at 2.26 and 4 at 2.35 Å) and 4 La at 3.11 Å"}, "lowest_mixture_of_other_formulas": [{"formula": "La2Ni12P5", "space_group": "P2_1/m", "share_of_atoms": 0.475, "formation_energy_eV_per_atom": -0.715, "structure_is_from": "the Materials Project"}, {"formula": "LaPdP", "space_group": "P6_3/mmc", "share_of_atoms": 0.3, "formation_energy_eV_per_atom": -1.442, "structure_is_from": "the Materials Project"}, {"formula": "LaNi5P3", "space_group": "Cmcm", "share_of_atoms": 0.113, "formation_energy_eV_per_atom": -0.864, "structure_is_from": "the Materials Project"}, {"formula": "LaNiP", "space_group": "P6_3/mmc", "share_of_atoms": 0.113, "formation_energy_eV_per_atom": -1.277}], "energy_above_that_mixture_meV_per_atom": 101}, "notes_on_the_results": {"notes": ["Through its 6 P, La shares faces with 2 La, edges with 2 La, 9 Ni and 2 Pd, and corners with 8 La (La–P–La 126 to 135°), 10 Ni and 4 Pd. Through their 4 P, Ni1 and Ni2 each share edges with 4 La and 4 Ni, and corners with 8 La and 8 Ni (Ni–P–Ni 120°). Through its 3 P, Ni3 shares edges with 5 La and 2 Pd, and corners with 2 La, 10 Ni (Ni–P–Ni 108 to 120°) and 4 Pd. Through its 4 P, Pd shares edges with 4 La, 4 Ni and 4 Pd, and corners with 8 La, 8 Ni and 4 Pd (Pd–P–Pd 180°).", "The formation energy is relative to double hcp La, ferromagnetic fcc Ni, fcc Pd (ferromagnetic in r²SCAN, unlike the real metal; the moments lower that metal by about 10 meV per Pd atom) and black P (measured enthalpies usually start from red P or else from white P, which lies higher).", "No lower state came from starting with parallel or opposed spins."]}, "run_times": {"relaxation_and_ground_state": ["The learned potential PET-OMat, first guess at the structure, which DFT may not use (10 atoms): 9 s on 4 vCPUs (AMD EPYC).", "r²SCAN single point, 10 runs: from 10 s (10 atoms, 216 k-points, light settings) to 50 s (20 atoms, 98 k-points, spin-polarised, light settings) on 4 vCPUs (AMD EPYC), summing to 3.3 min.", "r²SCAN single point, 2 runs (20 atoms, spin-polarised, light settings): 22 s (108 k-points) and 38 s (128 k-points) on 16 vCPUs (AMD EPYC).", "r²SCAN relaxation (10 atoms, 256 k-points, 6 steps): 28 s on 4 vCPUs (AMD EPYC).", "r²SCAN single point with band energies (10 atoms, 294 k-points, bands at 148 k-points): 10 s on 16 vCPUs (AMD EPYC).", "Together these used 34 vCPU-minutes."]}}